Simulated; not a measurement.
{"material": "amorphous Mg₃₁Al₃₀Si₂₆B₁₃ oxide", "family": "silicate glasses and oxynitrides", "design": {"base": "Si", "second": "B", "second_percent": 13, "third": "Al", "third_percent": 30, "fourth": "Mg", "fourth_percent": 31, "nitrogen": 0}, "nominal_atomic_percent": {"Al": 12.12, "B": 5.25, "Mg": 12.53, "O": 59.6, "Si": 10.51}, "method": "One cell of this glass, which learned potentials quenched from the melt and DFT then relaxed. One cell's values scatter about the glass's. Springs kept the hot anions from pairing. So fast a quench leaves more disorder than a real glass has, and the composition may really crystallise or unmix. VASP then calculated the cells in r²SCAN+rVV10 at one k-point, without spin. A cell counts as relaxed if no force is over 0.15 eV/Å. A learned potential proposes how the ions follow a strain or a field, and directions in which it slides are pinned. That can leave one cell's modulus a fifth too high. The moduli are Voigt's averages, an upper bound. Neighbours are counted within 1.32 times the cation's usual distance to its three nearest anions, and their means are over the cations. The mean bond length averages each kind of bond's median. The formation energy is from the elements' crystals and molecules, whose runs had their own cutoff and k-meshes, with no correction. The electrons' responses are plain r²SCAN's. The spectrum is of independent electrons on a finer mesh, with the empty bands raised by HSE06's shift. Tauc's line is fitted where α is 30,000 to 200,000 per cm, and no gap is given where it ends well below the cells' lowest transitions. The index is at 633 nm, from ε∞ in a finite field, with that spectrum's dispersion.", "check_against_measurements": {"summary": "Against measurements on dense films and bulk glasses of oxides and oxynitrides, this method's mean error, and its root-mean-square error in a change, were: density 1% low and 5% (45 cases); Young's modulus 18% low and 21% (29 cases); index 1% high and 3% (34 cases); dielectric constant κ 3% low and 37% (76 cases); Tauc gap 13% low and 23% (31 cases, and 1 with no value). Over amorphous materials of all sorts, they were 1% high and 2% for 50 bond lengths, and 1% high and 13% for 53 coordination numbers. No formation energy or thermal conductivity was compared.", "properties": {"density": {"bar": "met", "least_change_taken_as_resolved": "12%"}, "Young's modulus": {"bar": "missed, with an error in a change of 21% (23% among films), against a bar of 11% and 64% for predicting no change", "least_change_taken_as_resolved": "26%"}, "refractive index": {"bar": "missed, with an error in a change of 4.1% among films, against a bar of 3.5% and 19% for predicting no change", "least_change_taken_as_resolved": "7%"}, "dielectric constant κ": {"bar": "missed, with an error in a change of 37% (45% among films), against a bar of 15% and 90% for predicting no change", "least_change_taken_as_resolved": "57%"}, "Tauc gap": {"bar": "missed, with an error in a change of 23%, against a bar of 9% and 39% for predicting no change", "least_change_taken_as_resolved": "26%"}, "mean bond length": {"bar": "missed, with an error in a change of 2.7% among films, against a bar of 2% and 22% for predicting no change", "least_change_taken_as_resolved": "4%"}, "mean coordination number": {"bar": "missed, with an error in a change of 13% (15% among films), against a bar of 10% and 69% for predicting no change", "least_change_taken_as_resolved": "17%"}}}, "atoms_in_the_cell": {"Al": 12, "B": 6, "Mg": 13, "O": 62, "Si": 11}, "density_g_per_cm3": 2.671, "youngs_modulus_gpa": 100.517, "mean_coordination": 4.119, "mean_bond_length_angstrom": 1.782, "formation_energy_ev_per_atom": -2.988, "bulk_modulus_gpa": 70.037, "shear_modulus_gpa": 39.862, "failures": [], "structure_from_the_learned_potential": {"cubic_cell_side_angstrom": 10.779, "positions_angstrom": {"Al": [[2.01, 5.241, 1.455], [3.419, 2.386, 1.57], [4.259, 3.591, 8.3], [4.742, 9.261, 3.562], [7.115, 7.435, 1.207], [0.17, 7.483, 7.763], [4.236, 7.967, 1.336], [3.818, 6.042, 3.634], [0.432, 1.049, 9.468], [7.883, 5.204, 9.758], [9.33, 8.085, 10.303], [9.957, 3.944, 4.732]], "B": [[0.72, 2.812, 0.67], [8.994, 9.928, 6.163], [6.271, 5.669, 7.185], [6.558, 5.508, 3.297], [4.245, 4.819, 5.906], [2.247, 1.935, 7.417]], "Mg": [[1.058, 4.289, 8.964], [10.277, 1.197, 4.134], [5.44, 0.074, 0.522], [7.577, 7.751, 7.626], [7.336, 7.638, 4.785], [8.895, 1.361, 1.111], [1.208, 7.729, 0.201], [1.995, 10.394, 6.599], [0.254, 9.078, 4.797], [4.875, 8.395, 9.313], [2.446, 7.444, 5.97], [4.668, 1.617, 5.401], [2.26, 3.46, 4.31]], "O": [[3.908, 7.731, 3.119], [5.37, 0.089, 6.739], [8.151, 8.868, 6.096], [1.296, 7.392, 4.357], [2.542, 4.986, 3.12], [0.037, 7.758, 9.434], [9.414, 10.45, 7.397], [6.854, 5.81, 8.423], [2.821, 1.917, 3.197], [9.524, 0.618, 9.822], [7.062, 6.771, 2.896], [10.338, 8.77, 0.816], [5.263, 5.251, 3.162], [6.181, 2.181, 4.415], [5.127, 9.521, 1.906], [5.139, 2.134, 8.336], [5.739, 8.86, 4.937], [9.357, 4.357, 6.317], [2.522, 3.194, 7.961], [0.639, 5.694, 7.547], [6.887, 1.328, 0.314], [8.261, 6.687, 10.767], [3.491, 6.288, 0.918], [7.264, 0.632, 8.428], [1.209, 1.12, 7.888], [1.34, 10.777, 4.676], [6.708, 6.346, 6.138], [2.926, 8.865, 0.446], [0.933, 8.604, 6.703], [10.548, 2.42, 1.469], [1.714, 5.524, 10.352], [3.546, 0.831, 0.715], [7.551, 2.745, 2.14], [3.926, 10.678, 4.157], [0.542, 2.876, 4.73], [3.42, 7.136, 9.071], [0.664, 2.7, 10.06], [9.586, 0.024, 2.435], [8.857, 2.6, 4.279], [9.308, 6.89, 7.369], [1.977, 3.402, 1.123], [3.001, 1.355, 6.471], [7.963, 8.911, 1.566], [5.032, 10.393, 9.41], [3.882, 3.64, 5.438], [10.239, 5.468, 3.872], [0.792, 6.519, 1.811], [5.639, 7.622, 0.271], [8.254, 9.046, 9.274], [4.991, 2.989, 1.292], [4.112, 4.583, 9.683], [3.772, 6.033, 5.447], [1.325, 10.709, 10.415], [3.5, 9.041, 6.365], [5.082, 4.806, 7.089], [7.412, 4.622, 3.868], [9.609, 10.394, 5.077], [1.934, 10.36, 2.273], [5.762, 8.431, 7.61], [7.073, 4.024, 10.695], [9.417, 4.743, 8.961], [9.942, 8.148, 3.288]], "Si": [[2.476, 0.358, 3.597], [6.529, 2.827, 0.844], [9.457, 9.25, 2.095], [8.581, 10.585, 8.77], [0.211, 6.758, 3.333], [5.097, 9.257, 6.415], [5.662, 0.62, 8.305], [9.765, 5.321, 7.474], [3.32, 5.91, 10.063], [7.371, 2.964, 3.77], [2.431, 10.411, 0.718]]}}, "structure_relaxed_by_dft": {"cubic_cell_side_angstrom": 10.763, "positions_angstrom": {"Al": [[2.001, 5.228, 1.451], [3.419, 2.386, 1.562], [4.249, 3.591, 8.286], [4.735, 9.248, 3.557], [7.102, 7.42, 1.2], [0.165, 7.482, 7.752], [4.231, 7.956, 1.333], [3.793, 6.04, 3.631], [0.421, 1.05, 9.446], [7.888, 5.199, 9.744], [9.313, 8.088, 10.312], [9.942, 3.929, 4.729]], "B": [[0.716, 2.809, 0.67], [8.986, 9.915, 6.17], [6.269, 5.665, 7.171], [6.544, 5.501, 3.301], [4.245, 4.807, 5.895], [2.237, 1.947, 7.389]], "Mg": [[1.038, 4.286, 8.948], [10.267, 1.191, 4.14], [5.444, 0.073, 0.525], [7.566, 7.744, 7.626], [7.334, 7.639, 4.783], [8.887, 1.354, 1.109], [1.203, 7.703, 0.196], [1.984, 10.386, 6.595], [0.259, 9.067, 4.793], [4.851, 8.385, 9.301], [2.444, 7.436, 5.976], [4.668, 1.614, 5.394], [2.255, 3.449, 4.312]], "O": [[3.893, 7.723, 3.114], [5.363, 0.088, 6.727], [8.131, 8.863, 6.103], [1.297, 7.376, 4.357], [2.529, 4.972, 3.117], [0.023, 7.753, 9.423], [9.416, 10.427, 7.41], [6.866, 5.806, 8.407], [2.812, 1.919, 3.183], [9.503, 0.621, 9.828], [7.057, 6.763, 2.892], [10.349, 8.761, 0.828], [5.244, 5.257, 3.172], [6.176, 2.149, 4.391], [5.123, 9.503, 1.9], [5.122, 2.133, 8.326], [5.729, 8.844, 4.931], [9.341, 4.339, 6.31], [2.511, 3.21, 7.938], [0.647, 5.696, 7.526], [6.888, 1.319, 0.307], [8.254, 6.678, 10.749], [3.478, 6.281, 0.917], [7.253, 0.637, 8.406], [1.196, 1.132, 7.866], [1.339, 10.762, 4.666], [6.695, 6.337, 6.115], [2.925, 8.85, 0.436], [0.928, 8.6, 6.69], [10.535, 2.41, 1.478], [1.703, 5.516, 10.332], [3.544, 0.829, 0.713], [7.551, 2.743, 2.128], [3.926, 10.67, 4.146], [0.545, 2.864, 4.748], [3.402, 7.121, 9.042], [0.651, 2.698, 10.041], [9.574, 0.025, 2.449], [8.851, 2.59, 4.271], [9.295, 6.883, 7.343], [1.98, 3.396, 1.111], [2.993, 1.358, 6.447], [7.966, 8.893, 1.536], [5.02, 10.378, 9.401], [3.896, 3.626, 5.416], [10.214, 5.455, 3.874], [0.784, 6.504, 1.811], [5.626, 7.602, 0.264], [8.231, 9.038, 9.276], [4.993, 2.985, 1.293], [4.114, 4.574, 9.676], [3.75, 6.02, 5.444], [1.324, 10.696, 10.385], [3.49, 9.033, 6.358], [5.078, 4.799, 7.082], [7.392, 4.605, 3.871], [9.605, 10.382, 5.085], [1.931, 10.342, 2.263], [5.75, 8.412, 7.606], [7.076, 4.014, 10.668], [9.424, 4.742, 8.951], [9.924, 8.132, 3.294]], "Si": [[2.475, 0.361, 3.586], [6.528, 2.822, 0.833], [9.451, 9.237, 2.098], [8.562, 10.574, 8.771], [0.208, 6.743, 3.333], [5.09, 9.239, 6.407], [5.65, 0.621, 8.292], [9.755, 5.316, 7.455], [3.313, 5.898, 10.046], [7.365, 2.948, 3.756], [2.427, 10.395, 0.706]]}}, "run_times": ["melt and quench on the learned potential PET-MAD-S 1.6 (with VASP's single points, to correct its pressure), 6 runs (97 to 104 atoms): 5,307 to 8,436 s each on 4 vCPUs (AMD EPYC, Intel Xeon).", "r²SCAN+rVV10 relaxation in VASP, 6 runs (97 to 104 atoms): 204 to 555 s each on 16 vCPUs (AMD EPYC, Intel Xeon).", "r²SCAN response to a field in VASP, 4 runs (97 to 104 atoms): 877 to 1,299 s each on 16 vCPUs (AMD EPYC).", "r²SCAN+rVV10 force constants in VASP, 4 runs (97 to 104 atoms): 390 to 563 s each on 16 vCPUs (AMD EPYC, Intel Xeon).", "r²SCAN+rVV10 elastic constants in VASP, 6 runs (97 to 104 atoms): 595 to 1,580 s each on 16 vCPUs (AMD EPYC, Intel Xeon).", "HSE06 levels in VASP, 4 runs (97 to 104 atoms): 91 to 137 s each on 16 vCPUs (AMD EPYC).", "r²SCAN optical spectrum in VASP, 4 runs (97 to 104 atoms): 376 to 820 s each on 16 vCPUs (AMD EPYC, Intel Xeon)."]}